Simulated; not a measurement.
{"formula": "Li2FeCrO4", "space_group": "P-1", "property": "effective masses", "method": {"name": "r²SCAN+U without spin–orbit coupling or phonons, as the bare bands' conductivity masses, averaged over each edge's carriers at 300 K", "program": "The DFT code and BoltzTraP2 26.3.1"}, "notes": ["A carrier's mass is the harmonic mean over directions.", "The distance to the next band is the least at one k-point, among the states within 0.1 eV of the edge.", "A density-of-states mass is that of one band with both spins which would hold as many carriers.", "The moments are held in their order, which a real crystal may have lost at 300 K. Another order, even of nearly the same energy, can halve or double a heavy mass.", "These masses can depend strongly on the U, and with the same U two codes differed by a quarter in one of our tests. Real carriers in such a crystal may hop as small polarons, which are left out.", "Coordinates of k are in the reciprocal axes of the conventional cell.", "The remaining notes are on the crystal's structure and ground state.", "In our tests on oxides, the gap in r²SCAN with a U missed measured ones by 0.5 eV on average, and was about as often too wide as too narrow.", "r²SCAN+U can choose the wrong magnetic order, or give one to a crystal that really has none."], "caution": "Some of these results are doubtful; see the notes after them.", "values": {"electron_mass_mₑ": 14, "electron_masses_by_direction_mₑ": {"at 10° from [111]": 8.8, "at 26° from the normal to the bc plane": 19, "at 9° from [01−1]": 24}, "electron_density_of_states_mass_mₑ": 5.8, "effective_density_of_conduction_states_at_300_K_per_cm3": 3.5e+20, "conduction_bottom_at": "zone-boundary point k = (0.5, 0.5, 0.5)", "distance_to_the_next_conduction_band_of_its_spin_eV": 0.05, "distance_to_the_conduction_bottom_of_the_other_spin_eV": 1.87, "hole_mass_mₑ": 3.7, "hole_masses_by_direction_mₑ": {"at 6° from b": 2.0, "at 15° from c": 4.4, "at 13° from the normal to the bc plane": 10}, "hole_density_of_states_mass_mₑ": 2.3, "effective_density_of_valence_states_at_300_K_per_cm3": 8.7e+19, "valence_top_at": "zone-boundary point k = (0.5, 0.5, 0)", "distance_to_the_next_valence_band_of_its_spin_eV": 0.09, "distance_to_the_valence_top_of_the_other_spin_eV": 0.49}, "structure": {"cell": {"a": 5.096, "b": 5.85, "c": 7.756, "alpha": 79.05, "beta": 77.45, "gamma": 73.29}, "sites": [["Li", "1a", 0, 0, 0], ["Li", "1c", 0, 0.5, 0], ["Li", "2i", 0.002, 0.6639, 0.3347], ["Li", "2i", 0.0023, 0.8318, 0.6679], ["Fe", "1f", 0.5, 0, 0.5], ["Fe", "2i", 0.4999, 0.8298, 0.1664], ["Cr", "1h", 0.5, 0.5, 0.5], ["Cr", "2i", 0.4999, 0.6689, 0.8333], ["O", "2i", 0.2692, 0.9939, 0.7498], ["O", "2i", 0.2696, 0.825, 0.4158], ["O", "2i", 0.2697, 0.1645, 0.083], ["O", "2i", 0.2735, 0.6564, 0.0783], ["O", "2i", 0.2742, 0.5003, 0.7449], ["O", "2i", 0.2738, 0.3329, 0.4121]], "relaxed_in": "r²SCAN+U (U = 2.5 eV on Fe and 1 eV on Cr)", "starting_structure": "a calculated one from the Materials Project"}, "ground_state": {"method": "r²SCAN+U", "program": "dft", "energy_above_hull_meV_per_atom": 12, "magnetic_order": "ferrimagnetic", "kind_of_order_is_decided_in_this_method": false}, "notes_on_the_results": {"notes": ["The remaining notes are on the crystal's structure and ground state.", "The magnetic order is undecided, since the lowest states are too close to rank with confidence.", "The gap depends on the order: in r²SCAN+U and on the same k-points, another state, with opposed spins and no net moment, has a gap that is 0.09 eV wider."], "on_the_method": {"known_error": "We have no test on magnets or on bands as narrow as its electrons' and holes', whose masses depend strongly on the functional and the U, and whose real carriers often hop as small polarons."}}, "run_times": {"this_property": ["r²SCAN+U single point with band energies, 4 runs (24 atoms, 224 k-points, spin-polarised): from 35 s to 2.4 min (both of those: bands at 320 k-points) on 16 vCPUs, summing to 5.0 min.", "BoltzTraP2, band interpolation and Boltzmann transport (24 atoms, 12 bands, 399 irreducible k-points): 6 s on 4 vCPUs (AMD EPYC).", "Together these used 80 vCPU-minutes."]}}